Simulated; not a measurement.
{"formula": "Cs2Sr2(CO3)3", "space_group": "I2_13", "property": "effective masses", "method": {"name": "r²SCAN without spin–orbit coupling or phonons, as the bare bands' conductivity masses, averaged over each edge's carriers at 300 K", "program": "The DFT code and BoltzTraP2 26.3.1", "known_error": "We have no test on bands as narrow as its holes', whose masses depend strongly on the functional, and whose real carriers often hop as small polarons, while in our tests the electrons' masses of 12 semiconductors were 8% off HSE06's."}, "notes": ["The distance to the next band is the least at one k-point, among the states within 0.1 eV of the edge.", "Coordinates of k are in the reciprocal axes of the conventional cell.", "The remaining notes are on the crystal's structure and ground state.", "The gap in r²SCAN is typically 20 to 30% too narrow, by our tests."], "values": {"electron_mass_mₑ": 1.5, "electron_density_of_states_mass_mₑ": 2.7, "effective_density_of_conduction_states_at_300_K_per_cm3": 1.1e+20, "conduction_bottom_at": "near k = (0.94, 0.03, 0.01)", "distance_to_the_next_conduction_band_eV": 0.0, "hole_mass_mₑ": 10, "hole_density_of_states_mass_mₑ": 12, "effective_density_of_valence_states_at_300_K_per_cm3": 1e+21, "valence_top_at": "near k = (0.94, 0.03, 0.01)", "distance_to_the_next_valence_band_eV": 0.0}, "structure": {"cell": {"a": 10.058}, "sites": [["Cs", "8a", 0.305, 0.305, 0.305], ["Sr", "8a", 0.0468, 0.0468, 0.0468], ["C", "12b", 0.3448, 0, 0.25], ["O", "12b", 0.4732, 0, 0.25], ["O", "24c", -0.0037, 0.3612, 0.2818]], "relaxed_in": "r²SCAN", "starting_structure": "a calculated one from the Materials Project"}, "ground_state": {"method": "r²SCAN", "program": "dft", "energy_above_hull_meV_per_atom": 2, "magnetic_order": "none"}, "notes_on_the_results": {"notes": ["Two bands meet at the valence top."]}, "run_times": {"this_property": ["r²SCAN single point with band energies, 5 runs (32 atoms, 3×3×3 k-mesh): from 14 s (bands at 11 k-points) to 1.7 min (bands at 320 k-points) on 16 vCPUs (AMD EPYC), summing to 4.5 min.", "r²SCAN single point with band energies, 2 runs (32 atoms, 3×3×3 k-mesh): 17 s (bands at 2 k-points) and 17 s (bands at 1 k-point) on 4 vCPUs (AMD EPYC).", "BoltzTraP2, band interpolation and Boltzmann transport (32 atoms, 10 bands, 113 irreducible k-points): 7 s on 4 vCPUs (Intel Xeon).", "Together these used 74 vCPU-minutes."]}}